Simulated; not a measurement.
{"formula": "InAlSe3", "space_group": "Cmc2_1", "property": "lattice thermal conductivity", "of": {"temperature_K": 600}, "method": {"name": "the phonons' Boltzmann equation with three-phonon, four-phonon and isotope scattering, and wave-like tunnelling between branches, on forces from r²SCAN+rVV10", "program": "The DFT code, phono3py 4.13 and FourPhonon 1.3, with our own scripts for the force constants", "known_error": "In our test of r²SCAN+rVV10 near 300 K on 14 crystals of layers or chains, and none of molecules, it was typically a factor of 1.4 from the measured value, and mostly too high."}, "notes": ["The crystal is taken as perfectly ordered, and any mixing of its elements on one kind of site, as in a solid solution, would usually lower the conductivity, and greatly if their masses differ widely.", "The conductivity is a mean over directions, for the perfect lattice as it is at 0 K, whether or not that survives to this temperature.", "The force constants were fitted to the forces in 142 randomly displaced supercells, with Born charges found by perturbation theory with r²SCAN.", "Across weak bonds the value is the least sure: in three layered crystals, other random supercells moved it by 11 to 24%, and the ratio of the best direction to the worst by up to 37%.", "The strongest bonds set the cubic forces' share, which says little of a loosely held atom.", "The carriers' medians are weighted by the heat that each mode carries, and that of the free path needn't be the product of the other two. These medians follow whichever modes still carry the heat, so more scattering can raise them.", "The carriers' speed along a direction is only its part that way, and the figures that name no direction are of the mean.", "Branches are counted from the lowest at each wavevector.", "The phonons' mesh has 918 wavevectors, and a listed mode's share of the heat is that of all its equivalent wavevectors together. The modes nearest Γ also stand for the longer waves that the mesh misses, so their shares, and those of the lowest frequencies, depend on the mesh.", "Tunnelling between branches is in the conductivity, and is left out of the shares of the heat and of the medians.", "An element's sites are numbered in the order in which the structure lists them.", "Wavevectors q are in the reciprocal axes of the conventional cell. After ≡ comes the shortest equivalent one.", "The remaining notes are on the crystal's structure and ground state.", "The gap in r²SCAN+rVV10 is typically 20 to 30% too narrow, by our tests."], "caution": "Some of these results are doubtful; see the notes after them.", "structure": {"cell": {"a": 3.927, "b": 20.327, "c": 6.438}, "sites": [["In", "4a", 0, 0.1652, 0], ["Al", "4a", 0, 0.3828, 0.0633], ["Se", "4a", 0, 0.0638, 0.7053], ["Se", "4a", 0, 0.2784, 0.2465], ["Se", "4a", 0, 0.3973, 0.6995]], "relaxed_in": "r²SCAN+rVV10", "starting_structure": "a calculated one from the Alexandria database"}, "values": {"conductivity_W_per_m_K": 1.5, "conductivity_by_axis_W_per_m_K": {"a": 2.0, "b": 0.47, "c": 1.9}, "isotopically_pure_conductivity_W_per_m_K": 1.5, "conductivity_in_100_nm_grains_W_per_m_K": 1.1, "conductivity_by_axis_within_one_100_nm_grain_W_per_m_K": {"a": 1.6, "b": 0.32, "c": 1.3}, "frequency_below_which_heat_is_carried_in_100_nm_grains_cm-1": {"50%": 37, "90%": 110}, "percent_of_heat_by_the_lowest_three_branches_in_100_nm_grains": 67, "lattice_thermal_diffusivity_mm2_per_s": 0.93, "isochoric_heat_capacity_MJ_per_m3_K": 1.58, "heat_carriers": {"median_free_path_nm": 31, "median_speed_km_per_s": 2.0, "median_lifetime_ps": 12, "percent_of_heat_capacity_that_carries_half_the_heat": 0.6}, "heat_carriers_along_the_best_direction": {"median_speed_km_per_s": 1.6, "median_lifetime_ps": 9.4, "percent_of_heat_capacity_that_carries_half_the_heat": 0.65}, "heat_carriers_along_the_worst_direction": {"median_speed_km_per_s": 1.5, "median_lifetime_ps": 32, "percent_of_heat_capacity_that_carries_half_the_heat": 0.07}, "frequency_below_which_heat_is_carried_cm-1": {"50%": 29, "90%": 102}, "percent_of_heat_by_frequency_cm-1": {"0 to 20": 17, "20 to 40": 49, "40 to 60": 15, "60 to 80": 3, "80 to 100": 5, "100 to 120": 5, "120 to 140": 2, "over 140": 4}, "percent_of_heat_by_branch": {"1": 22, "2": 27, "3": 28, "4": 5, "5": 2, "6": 1, "7 to 30": 16}, "modes_that_carry_the_most_heat": [{"branch": 3, "at": "q = (0, 1/3, 1/9)", "equivalent_wavevectors": 4, "frequency_cm-1": 26, "speed_km_per_s": 4.3, "lifetime_ps": 32, "percent_of_heat": 5.1}, {"branch": 3, "at": "q = (0, 0, 1/9)", "equivalent_wavevectors": 2, "frequency_cm-1": 27, "speed_km_per_s": 4.4, "lifetime_ps": 39, "percent_of_heat": 4.1}, {"branch": 2, "at": "q = (1/17, 1/3, 1/9)", "equivalent_wavevectors": 8, "frequency_cm-1": 22, "speed_km_per_s": 2.5, "lifetime_ps": 30, "percent_of_heat": 2.9}, {"branch": 3, "at": "q = (1/17, 0, 0)", "equivalent_wavevectors": 2, "frequency_cm-1": 22, "speed_km_per_s": 4.3, "lifetime_ps": 34, "percent_of_heat": 2.8}, {"branch": 3, "at": "q = (1/17, 1/3, 0)", "equivalent_wavevectors": 4, "frequency_cm-1": 25, "speed_km_per_s": 3.8, "lifetime_ps": 23, "percent_of_heat": 2.7}, {"branch": 3, "at": "q = (1/17, 1/3, 1/9)", "equivalent_wavevectors": 8, "frequency_cm-1": 32, "speed_km_per_s": 3.5, "lifetime_ps": 11, "percent_of_heat": 2.2}, {"branch": 2, "at": "q = (1/17, 0, 1/9)", "equivalent_wavevectors": 4, "frequency_cm-1": 21, "speed_km_per_s": 2.7, "lifetime_ps": 31, "percent_of_heat": 1.9}, {"branch": 1, "at": "q = (1/17, 1/3, 1/9)", "equivalent_wavevectors": 8, "frequency_cm-1": 16, "speed_km_per_s": 1.9, "lifetime_ps": 27, "percent_of_heat": 1.4}], "heat_capacity_weighted_anharmonic_linewidth_percent_of_frequency": 4.7, "cubic_forces_at_classical_thermal_displacements_percent_of_harmonic": 26, "four_phonon_percent_of_heat_carrying_phonons_scattering": 12, "tunnelling_percent_of_conductivity": 10}, "ground_state": {"method": "r²SCAN+rVV10", "program": "dft", "energy_above_hull_meV_per_atom": 8, "magnetic_order": "none"}, "notes_on_the_results": {"notes": ["The conductivity would be 13% higher without four-phonon scattering, and 1% lower in the relaxation-time approximation.", "Our own correction for the longest sound waves, which phono3py's mesh samples poorly, gives 13% of the conductivity.", "The grains' walls are taken to scatter every phonon. The conductivity in grains includes 0.15 W/(m K) of tunnelling, which was calculated again with the walls' scattering added to the modes' widths. The values by axis within one grain include tunnelling.", "Tunnelling isn't calculated again for the mean values without four-phonon scattering and with one isotope of each element, but is held at 0.15 W/(m K).", "By the fitted force constants, the lowest optical mode at Γ is 34 cm⁻¹, moving the atoms mostly along a, with 51% of its kinetic energy on Se (24% on Se3 and 14% on Se1) and 44% on In; and the lowest mode of the waves that double the cell, at the zone-boundary point q = (1, 0, 0) ≡ (0, 1, 0), is 8 cm⁻¹, moving the atoms mostly along c, with 62% of its kinetic energy on Se (22% on Se2 and 21% on Se3) and 31% on In. Under 40 cm⁻¹ the fit can be off by tens of cm⁻¹, and can hide a weak instability. A mode can be low because its atoms are heavy, so these shares needn't show which atom is held most loosely.", "At 600 K its phonons are strongly damped. Heat then also shifts their frequencies, which is left out, and can change the value by a third or more.", "A separate calculation of its harmonic spectrum, by frozen waves, found no imaginary mode at its own wavevectors.", "The remaining notes are on the crystal's structure and ground state.", "The crystal lies 8 meV per atom above another structure of this formula, one from the Materials Project in space group P6_1."]}, "run_times": {"this_property": ["Drawing of randomly displaced supercells: 2 s on 4 vCPUs (AMD EPYC).", "r²SCAN+rVV10 single point, 146 runs: from 9 s (30 atoms, 12 k-points) to 41 s (50 atoms, 24 k-points) on 16 vCPUs, summing to 37 min.", "r²SCAN DFPT permittivity and Born charges with their ground state (10 atoms, 60 k-points, further k-points of its own for the field's response): 41 s on 16 vCPUs (AMD EPYC).", "phono3py and FourPhonon, phonon Boltzmann transport with three-phonon scattering and randomly sampled four-phonon processes, after a fit of force constants to given forces (10 atoms, 918 three-phonon q-points): 12 min on 16 vCPUs (AMD EPYC).", "Together these used 13 vCPU-hours."]}}